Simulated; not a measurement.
{"formula": "MnPt6Ga", "space_group": "P4/mmm", "property": "magnetic moments under pressure", "method": {"name": "r²SCAN, from cells of slightly less and more volume with the shape and atoms relaxed, at 0 K", "program": "dft", "known_error": "In our tests of r²SCAN on three strongly magnetic metals, the net moment's fall with pressure was within 12% of the measured one in two of them, but three times too small in YFe₂, and in 29 crystals whose d ln m/d ln V was 1 or more, another meta-GGA found no magnetic order in half, and typically differed by a factor of two in the rest."}, "notes": ["The values leave out spin–orbit coupling.", "The remaining notes are on the crystal's structure and ground state.", "r²SCAN can give a metal moments that are too large, or that the real one lacks, and can choose the wrong order."], "values": {"log_moment_slope_with_log_volume": 0.61, "hydrostatic_bulk_modulus_GPa": 232}, "structure": {"cell": {"a": 3.92, "c": 7.784}, "sites": [["Mn", "1a", 0, 0, 0], ["Pt", "1c", 0.5, 0.5, 0], ["Pt", "1d", 0.5, 0.5, 0.5], ["Pt", "4i", 0, 0.5, 0.2508], ["Ga", "1b", 0, 0, 0.5]], "relaxed_in": "r²SCAN", "starting_structure": "a calculated one from the Alexandria database"}, "ground_state": {"method": "r²SCAN", "program": "dft", "energy_above_hull_meV_per_atom": 19, "magnetic_order": "ferromagnetic"}, "notes_on_the_results": {"notes": ["With 2% less and more volume (steps of 0.02 in ln V), and the shape and atoms relaxed, in the same magnetic order, the pressure changes by +4.88 and −4.38 GPa, which is a bulk modulus of 232 GPa. Each 1% of volume changes a by 0.35% and c by 0.31%.", "The integral of the spin density's size, which is 0.66 μB per atom, changes by −1.17% when squeezed and by +1.27% when stretched, so d ln m/d ln V is 0.61. The net moment changes by −0.063 and +0.070 μB per formula unit."]}, "run_times": {"this_property": ["r²SCAN relaxation in a fixed cell, 5 runs (8 atoms, 810 k-points, spin-polarised): from 16 s (1 step) to 26 s (3 steps) on 16 vCPUs (Intel Xeon), summing to 1.7 min."]}}